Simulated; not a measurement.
{"formula": "C13H13NOSe", "space_group": "P-1", "property": "Bader charges", "method": {"name": "r²SCAN+rVV10, with Bader's analysis of the density", "program": "our DFT code", "known_error": "In our tests on over 100 crystals, our DFT code's and VASP's mean charges of an element differed by 0.01 e in the median, and by about 0.3 e at most, in perchlorates, where our DFT code's match a calculation with all the electrons."}, "notes": ["Sites are numbered by element in the order of the structure's list, and are given only where an element's atoms differ by 0.05 e or more.", "A Bader charge is not an oxidation state: in a salt it's usually smaller, and in an alloy it also counts how the atoms share the space.", "Our own script averages the atoms' charges, and gives any maximum of the density on a bond between two like atoms of a non-metal or metalloid to those atoms.", "The remaining notes are on the crystal's structure and ground state.", "In a crystal of molecules, the gap in r²SCAN+rVV10 was typically 35 to 45% narrower than by G₀W₀ in our tests."], "values": {"mean_charges_e": {"C": 0.1, "H": 0.11, "O": -1.19, "N": -1.3, "Se": -0.27}, "charges_of_unlike_sites_e": {"C1": -0.04, "C2": -0.05, "C3": -0.04, "C4": -0.02, "C5": 0.27, "C6": -0.03, "C7": 0.48, "C8": -0.04, "C9": 0.44, "C10": 0.6, "C11": -0.05, "C12": 0.03, "C13": -0.2, "H1": 0.07, "H2": 0.09, "H3": 0.07, "H4": 0.06, "H5": 0.07, "H6": 0.04, "H7": 0.05, "H8": 0.09, "H9": 0.11, "H10": 0.57, "H11": 0.09, "H12": 0.05, "H13": 0.04}, "mean_basin_volumes_Å3": {"C": 10.1, "H": 6.1, "O": 16.7, "N": 11.1, "Se": 36.3}}, "structure": {"cell": {"a": 7.025, "b": 8.114, "c": 11.087, "alpha": 109.77, "beta": 95.26, "gamma": 107}, "sites": [["C", "2i", 0.0557, 0.291, 0.3476], ["C", "2i", 0.07, 0.7732, 0.4722], ["C", "2i", 0.1035, 0.7477, 0.5889], ["C", "2i", 0.1233, 0.2394, 0.5823], ["C", "2i", 0.1566, 0.2082, 0.707], ["C", "2i", 0.1654, 0.1756, 0.9525], ["C", "2i", 0.2153, 0.3637, 0.9467], ["C", "2i", 0.249, 0.3038, 0.4013], ["C", "2i", 0.2619, 0.5502, 0.82], ["C", "2i", 0.2649, 0.5245, 0.0586], ["C", "2i", 0.2825, 0.2774, 0.518], ["C", "2i", 0.3124, 0.7112, 0.9293], ["C", "2i", 0.3133, 0.7039, 0.0535], ["H", "2i", 0.0027, 0.0956, 0.9131], ["H", "2i", 0.0173, 0.1106, 0.7138], ["H", "2i", 0.0312, 0.3113, 0.2566], ["H", "2i", 0.1945, 0.8072, 0.4234], ["H", "2i", 0.2035, 0.19, 0.0537], ["H", "2i", 0.2557, 0.7618, 0.6315], ["H", "2i", 0.2505, 0.0967, 0.8947], ["H", "2i", 0.2793, 0.1515, 0.711], ["H", "2i", 0.258, 0.5502, 0.7225], ["H", "2i", 0.3024, 0.6394, 0.239], ["H", "2i", 0.3536, 0.8432, 0.917], ["H", "2i", 0.3725, 0.3326, 0.3511], ["H", "2i", 0.4327, 0.285, 0.5593], ["O", "2i", 0.2669, 0.5088, 0.1757], ["N", "2i", 0.212, 0.3812, 0.828], ["Se", "2i", 0.3736, 0.9107, 0.2097]], "relaxed_in": "r²SCAN+rVV10", "starting_structure": "a measured one from the Crystallography Open Database"}, "ground_state": {"method": "r²SCAN+rVV10", "program": "our DFT code", "energy_above_hull_meV_per_atom": 172, "magnetic_order": "none"}, "run_times": {"this_property": ["Our DFT code, r²SCAN+rVV10 single point with Bader charges (58 atoms, 72 k-points): 35 s on 16 vCPUs (AMD EPYC)."]}}